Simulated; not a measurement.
{"formula": "K3CdB5O10", "space_group": "P2_1/c", "property": "the gap in a hybrid made for molecules, with unscreened exchange at long range", "method": {"name": "a long-range corrected hybrid, starting from the crystal as relaxed in r²SCAN", "program": "dft", "settings": {"hybrid": "CAM-B3LYP"}, "run_in": "CAM-B3LYP", "as_run": ["The DFT code calculated the crystal as relaxed in r²SCAN, with no atom moved, in CAM-B3LYP, which has 19% exact exchange at short range and 65% at long range, with parameters fitted to molecules."], "in_general": "CAM-B3LYP (Yanai et al., 2004) and LC-ωPBE (Vydrov and Scuseria, 2006) lack a crystal's screening. Spin–orbit coupling and zero-point motion are left out. Allowing for those, in our tests CAM-B3LYP's gaps were 1 to 3 eV too wide in semiconductors and main-group oxides, and LC-ωPBE's 4 to 5, reaching 5 and 7 with partly filled d shells. CAM-B3LYP was within about 1 eV in alkali halides and alkaline-earth fluorides. The DFT code gives the levels and the moments. Our own scripts find the band edges, taking levels between the k-mesh's points from a like hybrid of shorter range."}, "notes": ["The DFT code calculated the crystal as relaxed in r²SCAN, with no atom moved, in CAM-B3LYP, which has 19% exact exchange at short range and 65% at long range, with parameters fitted to molecules."], "values": {"band_gap_by_CAM-B3LYP_in_eV": 8.78}, "structure": {"cell": {"a": 7.563, "b": 18.825, "c": 8.364, "beta": 120.75}, "sites": [["K", "4e", 0.1064, 0.0778, 0.132], ["K", "4e", 0.1334, 0.0636, 0.6959], ["K", "4e", 0.3076, 0.7471, 0.0735], ["Cd", "4e", 0.4113, 0.5891, 0.3638], ["B", "4e", 0.0251, 0.1858, 0.3461], ["B", "4e", 0.2748, 0.2178, -0.0123], ["B", "4e", 0.3558, 0.5718, 0.9839], ["B", "4e", 0.3765, 0.565, 0.7007], ["B", "4e", 0.4003, 0.1544, 0.5513], ["O", "4e", 0.07, 0.2415, 0.8836], ["O", "4e", 0.1619, 0.6667, 0.2866], ["O", "4e", 0.1802, 0.1372, 0.4466], ["O", "4e", 0.2748, 0.5462, 0.0815], ["O", "4e", 0.2811, 0.5457, 0.8017], ["O", "4e", 0.3275, 0.5279, 0.5452], ["O", "4e", 0.3057, 0.1477, 0.0033], ["O", "4e", 0.4298, 0.2319, 0.5656], ["O", "4e", 0.5024, 0.6246, 0.0487], ["O", "4e", 0.5067, 0.6226, 0.7608]], "relaxed_in": "r²SCAN", "starting_structure": "a measured one from the Crystallography Open Database"}, "notes_on_the_results": {"notes": ["Band gap (CAM-B3LYP): 8.78 eV, indirect, from a point near k = (0.33, 0, −0.4) to Γ. The least direct gap is 8.83 eV, at Γ. r²SCAN's own gap is 4.50 eV, and its least direct gap is 4.56 eV. Here k is in the reciprocal axes of the conventional cell."]}, "run_times": {"this_calculation": ["CAM-B3LYP single point (76 atoms, 6 k-points): 4.2 min on 32 vCPUs (AMD EPYC).", "The DFT code, double-range-separated hybrid single point with band energies (76 atoms, 6 k-points, bands at 7 k-points): 6.6 min on 32 vCPUs (AMD EPYC).", "Together these used 5.8 vCPU-hours."]}}